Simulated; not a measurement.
{"formula": "Cs3KSb2O5", "space_group": "Cm", "property": "effective masses", "method": {"name": "r²SCAN+rVV10 without spin–orbit coupling or phonons, as the bare bands' conductivity masses, averaged over each edge's carriers at 300 K", "program": "The DFT code and BoltzTraP2 26.3.1", "known_error": "We have no test on bands as narrow as its holes', whose masses depend strongly on the functional, and whose real carriers often hop as small polarons, while in our tests the electrons' masses of 12 semiconductors were 8% off HSE06's."}, "notes": ["A carrier's mass is the harmonic mean over directions.", "The distance to the next band is the least at one k-point, among the states within 0.1 eV of the edge.", "Spin–orbit coupling on its heavy atoms can change the masses markedly.", "Coordinates of k are in the reciprocal axes of the conventional cell.", "The remaining notes are on the crystal's structure and ground state.", "The gap in r²SCAN+rVV10 is typically 20 to 30% too narrow, by our tests."], "caution": "Some of these results are doubtful; see the notes after them.", "structure": {"cell": {"a": 10.269, "b": 6.817, "c": 7.853, "beta": 99.93}, "sites": [["Cs", "2a", 0, 0, 0], ["Cs", "2a", 0.0184, 0, 0.5254], ["Cs", "2a", 0.3338, 0, 0.3529], ["K", "2a", 0.6688, 0, 0.6445], ["Sb", "2a", 0.3592, 0, 0.8507], ["Sb", "2a", 0.6644, 0, 0.1806], ["O", "2a", 0.5562, 0, 0.9402], ["O", "4b", 0.088, 0.2865, 0.2867], ["O", "4b", 0.357, 0.2178, 0.6963]], "relaxed_in": "r²SCAN+rVV10", "starting_structure": "a calculated one from the Open Quantum Materials Database"}, "values": {"electron_mass_mₑ": 1.7, "electron_masses_by_direction_mₑ": {"along b": 1.2, "at 6° from c": 1.6, "at 6° from the normal to the bc plane": 2.9}, "electron_density_of_states_mass_mₑ": 2.7, "effective_density_of_conduction_states_at_300_K_per_cm3": 1.1e+20, "conduction_bottom_at": "near k = (0, 0.25, 0.5)", "distance_to_the_next_conduction_band_eV": 0.32, "hole_mass_mₑ": 4.0, "hole_masses_by_direction_mₑ": {"at 9° from [10−1]": 2.4, "at 24° from the normal to the ab plane": 5.3, "along b": 7.2}, "hole_density_of_states_mass_mₑ": 7.8, "effective_density_of_valence_states_at_300_K_per_cm3": 5.5e+20, "valence_top_at": "Γ", "distance_to_the_next_valence_band_eV": 0.29}, "ground_state": {"method": "r²SCAN+rVV10", "program": "dft", "energy_above_hull_meV_per_atom": 21, "magnetic_order": "none"}, "notes_on_the_results": {"notes": ["With spin–orbit coupling the valence top is at a point near k = (0, 0.39, 0.5), so the holes' masses may differ from these."]}, "run_times": {"this_property": ["r²SCAN+rVV10 single point with band energies, 5 runs (11 atoms, 36 k-points): from 4 s (bands at 57 k-points) to 26 s (bands at 263 k-points) on 16 vCPUs, summing to 87 s.", "r²SCAN+rVV10 single point with band energies (11 atoms, 36 k-points, bands at 2 k-points): 14 s on 4 vCPUs (Intel Xeon).", "BoltzTraP2, band interpolation and Boltzmann transport (11 atoms, 4 bands, 569 irreducible k-points): 7 s on 4 vCPUs (AMD EPYC).", "Together these used 25 vCPU-minutes."]}}